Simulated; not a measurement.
{"property": "hyperfine couplings of a paramagnetic defect, as ESR and ENDOR would see them", "host": "monoclinic HfO₂", "formula": "HfO2", "defect": "F on a site of O next to Lu on a site of Hf", "symbol": "F_O–Lu_Hf", "charge": -1, "spin_S": "1/2", "lies_on": "site 2 of O's 2 kinds (3 Hf at a mean 2.08 Å in the crystal)", "method": "Every coupling is calculated by DFT, and not measured, in the plane-wave PAW program VASP 6.6.1 (a patched build), with the tensors as in Szász, Hornos, Marsman and Gali (Phys. Rev. B 88, 075202). Each is under its method's name: the screened hybrid HSE06; DD-PBE0, an unscreened hybrid with a share of 1/ε∞ = 0.22 of exact exchange (with ε∞ from r²SCAN in our DFT code); the meta-GGA r²SCAN; or the GGA PBEsol. With less exact exchange a trapped carrier tends to spread further. The cell has 144 sites, on r²SCAN's lattice from our DFT code, with the Γ point alone, a cutoff of 400 eV and the PAW files F, Hf_sv, Lu and O. The starting structure and the spin came from an earlier search over sites, shapes and spins, in r²SCAN and HSE06 in our DFT code. HSE06 relaxed it at that spin, aiming at forces under 0.05 eV/Å. Each method was then made self-consistent at that one structure and spin, from HSE06's orbitals. The contact term includes VASP's perturbative term for the core's polarisation at F and O, which VASP finds with a GGA's potential in every method. It leaves out the frozen core's polarisation at Hf and Lu. No quadrupole coupling is given for Lu and Hf, as the field gradient there depends too much on the PAW file or on spin–orbit coupling. The calculation is scalar-relativistic, with no spin–orbit coupling, and so has no g shift and no orbital term. It has no vibrations either. Nuclear spins, moments and abundances are from EasySpin's table, after Stone (IAEA INDC(NDS)-0658 and 0650).", "lab_check": "Couplings of a host's own d metal, or of a guest like it, with spin in its d shell are hardly checked, and may be as poor as those of other transition metals. For transition-metal guests' own nuclei, the method missed its check against 28 measured couplings: HSE06's median error in a coupling's size was 39%, with 8 within 30%. DD-PBE0's was 39%, r²SCAN's 51% and PBEsol's 48%. Even the 16 d³ and d⁵ ions of V to Fe, which have little orbital moment, were all too small in size in HSE06, by 30 to 57%. The 5 d⁷ and d⁸ ions of Co, Ni and Cu, whose orbital term is left out, were all too large, by 15 to 216%. For nuclei other than transition-metal guests' own, the method passed its check against 73 measured couplings of 45 centres: HSE06's median error in a coupling's size was 7%, with 65 within 30%. DD-PBE0's was 7%, r²SCAN's 10% and PBEsol's 19%. HSE06's median error in 16 measured quadrupole couplings' sizes was 8%, and 58 of 71 centres had the point group of their source's model. Signs weren't checked, and many of the measured values were read from abstracts or from others' tables. Another 8 measured centres have no finished calculation.", "known_error": "In tests in HSE06 on a few centres, the largest coupling of the atom with the most spin changed by up to 7% in a cell twice as large (5 centres, in SiC, AlN, Si₃N₄ and HfO₂), by up to 3% with a higher cutoff and finer grids (9 centres), and by under 1% when relaxed further (10). In the first two of those tests, weaker couplings changed by up to 11% and 6%. All of those were at the Γ point. For five more centres in smaller cells of InGaZnO₄, In₂O₃ and ZnO, three of them at a mean-value point, the higher cutoff and finer grids changed none by over 4%. In narrower gaps the spin reaches further, and the errors are larger: for Se⁺ in Si, in PBEsol, 512 sites on a mesh changed the nearest Si's coupling by about 20%, and a weaker one by over a factor of two. Each PAW file was tested on a few small radicals or free ions, against all-electron X2C in PySCF in the same functional, with the coupling's operator by our own code. Each isotope below has VASP's error in a for the worst test with s-like spin, and for the worst with pure p or d spin, whose a comes from polarisation alone, where there was such a test. Those errors are percentages of the all-electron HSE06 value, and a positive one lies on the side away from zero. With p or d spin, much of r²SCAN's and PBEsol's difference from HSE06 in a is this error in the core's treatment, so b and the atoms' spins compare the functionals more fairly. The field gradients weren't tested in that way. Quadrupole couplings of B, Zn, Ga, Ge and In may be somewhat off. Searching 61 defects again, with three times the random moves, found a lower state at 7 of their 183 stable charges (4%).", "definitions": "Couplings are for H = S·A·I, with the state's whole spin S, and include the sign of the isotope's magnetic moment. The isotropic part a is the contact term. The axial part b is half of the dipolar principal value of largest size, so an axial tensor has a + 2b along its axis and a − b across it. At g = 2, 28.0 MHz splits a line by 1 mT. Vzz is the electric field gradient's principal value of largest size, and η is |Vxx − Vyy|/|Vzz|. In the methods other than HSE06, b and Vzz are from the principal values whose axes lie nearest to HSE06's. An atom's spin is the net spin, in electrons, of all the space that is nearer to it than to any other atom, so a vacancy's is shared among its neighbours. The parts by angular momentum are those within its PAW sphere, which misses much of a diffuse orbital and can take in some of a neighbour's. Places are in Å from the defect's middle. They and the axes are in the Cartesian frame of the primitive cell below. A small v is a vacancy.", "notes": ["Spin lies in the d shell of Hf. Except in high-spin d⁵ and octahedral d³, the missing orbital term can change its couplings by up to a factor of three, or even their sign."], "structure_in_HSE06": {"in_words": "One F lies on a 3-fold site of O, with 2 Hf at 2.16 to 2.22 Å, 1 Lu at 2.23 Å and 4 O at 2.48 to 2.77 Å. One Lu lies on a 7-fold site of Hf, with 6 O at 2.14 to 2.32 Å and 1 F at 2.23 Å. Those two atoms are 2.23 Å apart.", "atoms_as_element_x_y_z_spin": ["F 0.64 0.84 -0.37 0.01", "Lu -0.64 -0.84 0.37 0.00", "O 1.24 -1.83 0.63 0.00", "Hf 2.45 2.00 -0.12 0.28", "O -1.31 -2.30 -1.13 0.00", "Hf -0.19 1.46 -2.34 0.01", "O 0.19 -0.05 2.29 0.00", "O -1.74 -2.36 1.57 0.00", "O -2.23 0.40 1.37 0.00", "O -1.68 0.33 -1.34 0.00", "O 1.57 2.49 -1.97 0.02", "O 1.05 3.28 0.70 0.06", "O 1.00 -0.09 -2.95 0.00", "O -1.22 2.95 -1.07 0.00", "O 2.98 0.41 1.32 0.01", "O 3.39 0.29 -1.30 0.01"]}, "spin_on_all_atoms_by_element": {"HSE06": {"F": 0.01, "Hf": 0.64, "Lu": 0.0, "O": 0.35}, "DD-PBE0": {"F": 0.01, "Hf": 0.63, "Lu": 0.0, "O": 0.36}, "r²SCAN": {"F": 0.01, "Hf": 0.64, "Lu": 0.0, "O": 0.35}, "PBEsol": {"F": 0.01, "Hf": 0.63, "Lu": 0.0, "O": 0.36}}, "isotopes": {"¹⁹F": {"I": "1/2", "γ/2π_MHz/T": 40.078, "natural_abundance_percent": 100.0, "tests_on_radicals": {"with s-like spin": {"all_electron_a_in_HSE06_MHz": 999, "VASP's_error_percent": {"HSE06": -1, "r²SCAN": 7, "PBEsol": 0}}, "with pure p spin": {"all_electron_a_in_HSE06_MHz": 153, "VASP's_error_percent": {"HSE06": 32, "r²SCAN": 205, "PBEsol": 59}}, "VASP's_error_in_b_in_HSE06_percent": 1}}, "¹⁷⁵Lu": {"I": "7/2", "γ/2π_MHz/T": 4.862, "Q_barn": 3.49, "natural_abundance_percent": 97.41, "tests_on_radicals": {"with pure d spin": "none", "with s-like spin": {"all_electron_a_in_HSE06_MHz": 5765, "VASP's_error_percent": {"HSE06": 9, "r²SCAN": 11, "PBEsol": 10}}, "VASP's_error_in_b_in_HSE06_percent": 13}}, "¹⁷⁷Hf": {"I": "7/2", "γ/2π_MHz/T": 1.728, "Q_barn": 3.37, "natural_abundance_percent": 18.6, "tests_on_radicals": {"with pure d spin": "none", "with s-like spin": {"all_electron_a_in_HSE06_MHz": 511, "VASP's_error_percent": {"HSE06": 10, "r²SCAN": 10, "PBEsol": 12}}, "VASP's_error_in_b_in_HSE06_percent": -7}}, "¹⁷O": {"I": "5/2", "γ/2π_MHz/T": -5.774, "Q_barn": -0.0256, "natural_abundance_percent": 0.038, "tests_on_radicals": {"with s-like spin": {"all_electron_a_in_HSE06_MHz": -275, "VASP's_error_percent": {"HSE06": 3, "r²SCAN": 15, "PBEsol": 6}}, "with pure p spin": {"all_electron_a_in_HSE06_MHz": -58.8, "VASP's_error_percent": {"HSE06": 5, "r²SCAN": 69, "PBEsol": 19}}, "VASP's_error_in_b_in_HSE06_percent": 2}}}, "about_the_shells": "No symmetry was imposed on the runs. The approximate point group has those of the crystal's operations that keep the nearby atoms within 0.07 Å (0.2 Å in a flexible network, if its bonds match), and the main spins and their couplings within 15%, in HSE06 or on a mesh if one was run. Spins and tensors are averaged over it, since the supercell and its k-point often have less symmetry than the defect. Where they split like nuclei by more than that, the group found is too low. A shell is the nuclei of one element that lie about as far from the defect's middle and whose principal values match within about 5% of the largest, by symmetry or by chance. Its values are their mean, and its place, neighbours and axis are those of one of them. Only the defect's own atoms, those with the most spin and the most strongly coupled are given, and none that lies nearly as close to the defect's image in the next cell. The values are for one frozen structure, whose spin can be gathered on fewer atoms than ESR finds. A real centre that hops or tunnels between like distortions shows their average, and one on another of the host's sites may differ.", "approximate_point_group": "C1", "shells": [{"nucleus": "¹⁹F", "count": 1, "role": "the defect's own", "place_Å": "0.64 0.84 -0.37", "from_the_nearest_atom_with_the_most_spin_Å": 2.16, "neighbours": "2 Hf at 2.16 to 2.22 Å, 1 Lu at 2.23 Å and 1 O at 2.48 Å", "spin_on_each_atom": {"HSE06": 0.01, "DD-PBE0": 0.01, "r²SCAN": 0.009, "PBEsol": 0.009}, "spin_in_its_sphere_in_HSE06": {"p": 0.001}, "isotropic_a_MHz": {"HSE06": 12.6, "DD-PBE0": 12.7, "r²SCAN": 17.4, "PBEsol": 9.73}, "core's_part_of_a_in_HSE06_MHz": -2.32, "axial_b_MHz": {"HSE06": 6.18, "DD-PBE0": 6.2, "r²SCAN": 6.19, "PBEsol": 5.84}, "principal_values_in_HSE06_MHz": [25.0, 6.97, 5.91], "axis_of_b_in_HSE06": "0.79 -0.61 -0.01"}, {"nucleus": "¹⁷⁵Lu", "count": 1, "role": "the defect's own", "place_Å": "-0.64 -0.84 0.37", "from_the_nearest_atom_with_the_most_spin_Å": 4.22, "neighbours": "6 O at 2.14 to 2.32 Å and 1 F at 2.23 Å", "spin_on_each_atom": {"HSE06": 0.0, "DD-PBE0": 0.0, "r²SCAN": 0.0, "PBEsol": 0.001}, "isotropic_a_MHz": {"HSE06": -0.2, "DD-PBE0": -0.2, "r²SCAN": -0.23, "PBEsol": 0.09}, "axial_b_MHz": {"HSE06": 0.14, "DD-PBE0": 0.14, "r²SCAN": 0.17, "PBEsol": 0.27}, "principal_values_in_HSE06_MHz": [-0.38, -0.3, 0.07], "axis_of_b_in_HSE06": "-0.69 0.72 0.11"}, {"nucleus": "¹⁷⁷Hf", "count": 1, "place_Å": "4.48 4.43 0.33", "from_the_nearest_atom_with_the_most_spin_Å": 3.2, "neighbours": "7 O at 2.07 to 2.25 Å", "spin_on_each_atom": {"HSE06": 0.165, "DD-PBE0": 0.164, "r²SCAN": 0.157, "PBEsol": 0.142}, "spin_in_its_sphere_in_HSE06": {"s": 0.001, "p": 0.003, "d": 0.138}, "isotropic_a_MHz": {"HSE06": -18.8, "DD-PBE0": -17.7, "r²SCAN": -25.4, "PBEsol": -10.5}, "axial_b_MHz": {"HSE06": 5.97, "DD-PBE0": 6.07, "r²SCAN": 5.13, "PBEsol": 5.53}, "principal_values_in_HSE06_MHz": [-25.9, -23.7, -6.87], "axis_of_b_in_HSE06": "0.98 0.20 0.07"}, {"nucleus": "¹⁷⁷Hf", "count": 1, "role": "the one with the most spin in HSE06", "place_Å": "2.45 2.00 -0.12", "neighbours": "6 O at 2.07 to 2.28 Å and 1 F at 2.16 Å", "spin_on_each_atom": {"HSE06": 0.284, "DD-PBE0": 0.278, "r²SCAN": 0.264, "PBEsol": 0.223}, "spin_in_its_sphere_in_HSE06": {"s": 0.002, "p": 0.003, "d": 0.248}, "isotropic_a_MHz": {"HSE06": -11.5, "DD-PBE0": -9.07, "r²SCAN": -13.1}, "axial_b_MHz": {"HSE06": 7.35, "DD-PBE0": 7.47, "r²SCAN": 5.53, "PBEsol": 6.49}, "principal_values_in_HSE06_MHz": [-22.6, -15.2, 3.14], "axis_of_b_in_HSE06": "0.02 1.00 -0.08"}, {"nucleus": "¹⁷⁷Hf", "count": 1, "place_Å": "4.96 1.39 -2.29", "from_the_nearest_atom_with_the_most_spin_Å": 3.38, "neighbours": "7 O at 2.05 to 2.24 Å", "spin_on_each_atom": {"HSE06": 0.029, "DD-PBE0": 0.03, "r²SCAN": 0.033, "PBEsol": 0.038}, "spin_in_its_sphere_in_HSE06": {"s": 0.001, "d": 0.028}, "isotropic_a_MHz": {"HSE06": 19.0, "DD-PBE0": 19.2, "r²SCAN": 14.3, "PBEsol": 16.5}, "axial_b_MHz": {"HSE06": -0.96, "DD-PBE0": -0.99, "r²SCAN": -0.96, "PBEsol": -1.17}, "principal_values_in_HSE06_MHz": [20.1, 19.9, 17.1], "axis_of_b_in_HSE06": "-0.27 -0.59 0.76"}, {"nucleus": "¹⁷O", "count": 1, "place_Å": "4.06 2.93 -1.15", "from_the_nearest_atom_with_the_most_spin_Å": 2.13, "neighbours": "4 Hf at 2.12 to 2.29 Å", "spin_on_each_atom": {"HSE06": 0.09, "DD-PBE0": 0.089, "r²SCAN": 0.085, "PBEsol": 0.078}, "spin_in_its_sphere_in_HSE06": {"p": 0.021}, "isotropic_a_MHz": {"HSE06": -4.24, "DD-PBE0": -4.14, "r²SCAN": -9.61, "PBEsol": -1.18}, "core's_part_of_a_in_HSE06_MHz": 4.16, "axial_b_MHz": {"HSE06": -7.13, "DD-PBE0": -7.12, "r²SCAN": -6.96, "PBEsol": -6.11}, "principal_values_in_HSE06_MHz": [-18.5, 3.55, 2.24], "axis_of_b_in_HSE06": "0.69 -0.65 -0.32", "quadrupole_coupling_eQVzz/h_MHz": {"HSE06": 0.38, "DD-PBE0": 0.37, "r²SCAN": 0.33, "PBEsol": 0.29}, "η_in_HSE06": 0.72}, {"nucleus": "¹⁷⁷Hf", "count": 1, "place_Å": "4.96 6.58 -2.27", "from_the_nearest_atom_with_the_most_spin_Å": 5.65, "neighbours": "7 O at 2.04 to 2.26 Å", "spin_on_each_atom": {"HSE06": 0.01, "DD-PBE0": 0.011, "r²SCAN": 0.013, "PBEsol": 0.015}, "spin_in_its_sphere_in_HSE06": {"s": 0.001, "d": 0.01}, "isotropic_a_MHz": {"HSE06": 17.7, "DD-PBE0": 18.1, "r²SCAN": 16.0, "PBEsol": 18.2}, "axial_b_MHz": {"HSE06": -0.43, "DD-PBE0": -0.45, "r²SCAN": -0.43, "PBEsol": -0.55}, "principal_values_in_HSE06_MHz": [18.4, 17.9, 16.8], "axis_of_b_in_HSE06": "0.56 0.02 0.83"}, {"nucleus": "¹⁷⁷Hf", "count": 1, "place_Å": "4.08 1.40 2.95", "from_the_nearest_atom_with_the_most_spin_Å": 3.53, "neighbours": "7 O at 2.04 to 2.24 Å", "spin_on_each_atom": {"HSE06": 0.01, "DD-PBE0": 0.01, "r²SCAN": 0.012, "PBEsol": 0.015}, "spin_in_its_sphere_in_HSE06": {"d": 0.01}, "isotropic_a_MHz": {"HSE06": 12.3, "DD-PBE0": 12.3, "r²SCAN": 9.99, "PBEsol": 11.4}, "axial_b_MHz": {"HSE06": -0.35, "DD-PBE0": -0.35, "r²SCAN": -0.34, "PBEsol": -0.37}, "principal_values_in_HSE06_MHz": [12.8, 12.5, 11.6], "axis_of_b_in_HSE06": "0.42 0.78 0.46"}], "agreement_between_methods": {"about": "Each is against HSE06. The overlap is 1 − Σ|s − s′|/Σ(|s| + |s′|) over all atoms, and is 1 where their spins are the same. The counts and the mean are over the shells above that have a principal value of 5 MHz or more in HSE06, and the mean is of the changes' sizes, in the principal value whose axis lies nearest to that of HSE06's largest. DD-PBE0 has nearly HSE06's share of exact exchange in this host, so their agreement is little test.", "DD-PBE0": {"overlap_of_the_atoms'_spins": 0.99, "shells_with_the_same_sign_of_a": "7 of 7", "same_strongest_shell": false, "mean_change_in_the_largest_principal_value_percent": 3}, "r²SCAN": {"overlap_of_the_atoms'_spins": 0.96, "shells_with_the_same_sign_of_a": "7 of 7", "same_strongest_shell": true, "mean_change_in_the_largest_principal_value_percent": 17}, "PBEsol": {"overlap_of_the_atoms'_spins": 0.88, "shells_with_the_same_sign_of_a": "6 of 7", "same_strongest_shell": false, "mean_change_in_the_largest_principal_value_percent": 26}}, "host_crystal": {"space_group": "P2_1/c", "primitive_cell_Å": ["5.1136 0.0000 -0.0068", "0.0000 5.1816 0.0000", "-0.8647 0.0000 5.2237"], "supercell_matrix": [[-1, 2, -1], [1, 2, 1], [2, -1, -1]], "nearest_image_Å": 12.4}, "run_times": ["a rough start in PBEsol or PBEsol+U, an HSE06 relaxation, and the couplings in HSE06 and then in the three other methods, in VASP (144 atoms): 6,931 s on 16 vCPUs (Intel Xeon)."]}